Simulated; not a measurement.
{"formula": "(CH3NH3)2AgRuCl6", "space_group": "P-1", "property": "band gap", "method": {"name": "HSE06, without phonons or spin–orbit coupling", "program": "dft", "known_error": "In our one test on a magnet of a 4d or 5d metal HSE06's gap was about 2 eV wider than the measured one, and in 44 magnetic insulators of 3d metals it missed by 0.7 eV on average."}, "notes": ["Whether the gap is direct is judged in the zone of the magnetic cell, which is twice as large as the crystal's primitive cell and folds its bands.", "An atomic sphere holds only a third to three quarters of a 4d or 5d ion's spin.", "The remaining notes are on the crystal's structure and ground state.", "r²SCAN+rVV10 can choose the wrong magnetic order, or give one to a crystal that really has none."], "caution": "The crystal's structure or ground state is in some doubt; see the notes after the results.", "structure": {"cell": {"a": 6.852, "b": 6.965, "c": 6.99, "alpha": 60.32, "beta": 89.07, "gamma": 89.87}, "sites": [["Ag", "1a", 0, 0, 0], ["Ru", "1d", 0.5, 0, 0], ["C", "2i", 0.1163, 0.6613, 0.6686], ["N", "2i", 0.3324, 0.6701, 0.6646], ["H", "2i", 0.0632, 0.8138, 0.5314], ["H", "2i", 0.0639, 0.6444, 0.8237], ["H", "2i", 0.0712, 0.5201, 0.6535], ["H", "2i", 0.3807, 0.8021, 0.6786], ["H", "2i", 0.3884, 0.6862, 0.5203], ["H", "2i", 0.3895, 0.5289, 0.7917], ["Cl", "2i", 0.2886, 0.134, 0.6915], ["Cl", "2i", 0.2946, 0.175, 0.1424], ["Cl", "2i", 0.2975, 0.6821, 0.179]], "relaxed_in": "r²SCAN+rVV10", "starting_structure": "a calculated one from the Open Quantum Materials Database"}, "values": {"band_gap_eV": 2.11, "gap_type": "indirect, but nearly direct", "least_direct_gap_eV": 2.13, "sizes_of_the_largest_moments_within_atomic_spheres_μB": {"Ru": 0.76}}, "ground_state": {"method": "r²SCAN+rVV10", "program": "dft", "energy_above_hull_meV_per_atom": 34, "band_gap_eV": 0.65, "magnetic_order": "antiferromagnetic"}, "notes_on_the_results": {"notes": ["The remaining notes are on the crystal's structure and ground state.", "The crystal's relaxation began in space group P-3m1 with 24 atoms in the primitive cell, and didn't keep that symmetry.", "The ground state leaves out spin–orbit coupling, which is strong on Ru, and can change or remove the moments, and with them the order and any gap."]}, "run_times": {"this_property": ["HSE06 single point with band energies (48 atoms, 18 k-points, bands at 6 k-points, spin-polarised): 75 s on 32 vCPUs (AMD EPYC)."]}}